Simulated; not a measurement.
{"material": "amorphous In₂O₃", "defect": "B in place of In", "method": "These results are calculated by density functional theory, in the hybrid HSE06 unless a key names another functional. The film is modelled by 6 periodic cells, with no surface, which were chosen from 8 for a low energy and a wide gap. First the learned potential PET-MAD-S 1.6 quenched them from the melt at about 60 K/ps, with springs to keep hot anions from pairing. r²SCAN then aged each by keeping whichever of over 100 local disturbances lowered it, and r²SCAN+rVV10 relaxed it to zero stress. Plain r²SCAN then relaxed its atoms once more. Each site is a random In atom of a cell. The film only relaxes about the defect, and isn't melted or annealed with it, so an impurity that was there during growth may be bonded otherwise. Our plane-wave PAW DFT code relaxed each charge at fixed volume and spin, first in r²SCAN (500 eV) from distorted starts and from the neighbouring charges' structures, and then in HSE06 (450 eV) from the best of those, at the k-point (¼, ¼, ¼), with Γ too for the band edges. Spin–orbit coupling and zero-point motion are left out. Charged cells have Kumagai and Oba's correction, and vertical levels that of Gake et al., both in our own code, with the film's dielectric constants from perturbation theory in r²SCAN, at Γ in one to three of its cells.", "known_error": "In our tests, mostly on vacancies, H and main-group guests in oxides and nitrides, a site's thermodynamic level in HSE06 moved by 0.05 eV in VASP at the same structures (root mean square), by 0.2 in a cell four times as large, and by 0.2 with 60% more starts, which moved a mean of six sites by 0.1. Most hardly moved, and a few by 1 eV or more. Those starts moved HSE06's vertical levels by 0.4 eV, and formation energies in both HSE06 and r²SCAN by 0.2, apart from two sites in Si₃N₄. Where we compared them, HSE06's gaps of such cells lay from about 1.5 eV under measured ones (SiO₂ and AlN) to about 1 over (Nb₂O₅), so whether a level near an edge is in a real film's gap isn't settled.", "check_against_measurements": "In HSE06, eleven vertical levels in amorphous oxides were 0.9 eV from measured absorption, photoemission and detrapping energies (root mean square), which misses our bar of 0.6, though an absorption also has the attraction that these leave out. The error in a change was 1.2 eV, against 2.1 for predicting none. HSE06's thermodynamic levels in two silicate glasses failed against redox potentials in melts: under 80% of pairs were in order, and changes were worse than predicting none. A melt compensates each charge and these cells don't, and the errors follow the defect's charge, by about 1 eV for each unit.", "definitions": "A level is the Fermi level at which two relaxed charges are equal in energy, whatever barrier lies between them. A vertical level keeps the atoms of its first charge, and has no attraction between electron and hole. Each method's edges are its own highest filled and lowest empty levels of the same cell with nothing added. They can be tail states, and they and the film's own traps can lie on the miscoordinated atoms that a fast quench leaves. U is the level at which a charge gains an electron less that at which it loses one. It is given only at sites where every carrier is on or beside the defect, and the spin on the B changes in both steps with no bond between anions made or broken, so its mean needn't be the difference of the mean levels. A carrier counts as spread if under about half of it lies in a sphere of 15 atoms' volume. So small a cell can't hold a shallow, hydrogen-like state. A state with no unpaired electron is spin-restricted. Each method has its own state of each charge, which is the lowest that it found, except that one with a spread carrier has to be 0.7 eV lower to count, and one with a carrier trapped elsewhere 0.5 eV. Charges that weren't tried can be lower, as the film itself can trap further carriers. A bond is any contact within 0.45 Å of the covalent radii's sum that no third atom bridges at over 80°. Formation energies have the Fermi level at the method's own valence edge, and exchange atoms with α-rhombohedral B and tetragonal In. They leave out what the glass itself gained, where undoing the defect shows a gain. If the B held all the change, its formal valence would be the charge plus 3.", "charges_tried": ["+1", "0", "−1"], "sites": 6, "levels": [{"charges": "+1/0", "above_valence_edge_in_hse06_ev": {"mean": 0.84, "standard_deviation": 0.13, "sites": 6}, "below_conduction_edge_in_hse06_ev": {"mean": 1.28, "standard_deviation": 0.14, "sites": 6}, "above_valence_edge_by_site_in_hse06_ev": [1.03, 0.82, 0.97, 0.69, 0.74, 0.8], "above_valence_edge_where_all_carriers_are_on_or_beside_the_defect_in_hse06_ev": {"mean": 0.77, "standard_deviation": 0.05, "sites": 2}, "above_valence_edge_in_r2scan_ev": {"mean": 0.24, "standard_deviation": 0.17, "sites": 6}, "notes_on_hse06": ["At 4 of the 6 sites a carrier lies mainly on the film's atoms beyond the defect's first neighbours at charge +1, in a trap that the film has anyway or that the defect made.", "At 2 of the 6 sites the spin changes on the atoms beside the B, and hardly on the B itself."]}, {"charges": "0/−1", "above_valence_edge_in_hse06_ev": null, "below_conduction_edge_in_hse06_ev": null, "above_valence_edge_by_site_in_hse06_ev": [null, null, null, null, null, null], "notes_on_hse06": ["At all 6 sites there is no value, as a carrier is spread over the cell at charge −1."]}], "vertical_levels": [{"from_charge": "+1", "to_charge": "0", "above_valence_edge_in_hse06_ev": {"mean": 2.62, "sites": 1}, "below_conduction_edge_in_hse06_ev": {"mean": -0.71, "sites": 1}, "above_valence_edge_by_site_in_hse06_ev": [null, null, null, null, null, 2.62], "notes_on_hse06": ["At 5 of the 6 sites there is no value, as a carrier lay away from the defect, the orbital nearest the gap wasn't the defect's, the changed state wasn't found on it, or a calculation failed. The mean leaves such sites out.", "At 1 of the 6 sites it lies within the conduction band."]}], "states_in_hse06": [{"charge": "+1", "sites_by_where_its_carriers_lie": {"some trapped elsewhere in the film": 4, "on or beside the defect": 2}, "sites_where_it_is_the_lowest_of_the_charges_tried_somewhere_in_the_gap": 6, "sites_by_unpaired_electrons": {"1": 6}, "sites_by_element_with_most_spin": {"O": 6}, "the_guests_spin_and_bonds_are_of": "the 2 of these sites with no carrier elsewhere", "spin_on_the_added_B_where_the_state_has_unpaired_electrons": {"mean": 0.0, "standard_deviation": 0.0, "sites": 2}, "bonds_of_the_added_B": {"O": {"mean_number": 3.5, "mean_length_angstrom": 1.44}}, "formation_energy_in_r2scan_ev": {"mean": -1.61, "standard_deviation": 0.79, "sites": 6}}, {"charge": "0", "sites_where_it_is_the_lowest_of_the_charges_tried_somewhere_in_the_gap": 6, "sites_by_unpaired_electrons": {"0": 6}, "bonds_of_the_added_B": {"O": {"mean_number": 3.0, "mean_length_angstrom": 1.38}}, "formation_energy_in_r2scan_ev": {"mean": -1.37, "standard_deviation": 0.78, "sites": 6}}, {"charge": "−1", "sites_by_where_its_carriers_lie": {"some spread over the cell": 6}, "sites_where_it_is_the_lowest_of_the_charges_tried_somewhere_in_the_gap": 0}], "film": {"cells": 6, "atoms_in_a_cell": {"In": 42, "O": 63}, "atoms_of_all_its_cells_by_number_of_bonds_in_r2scan": {"In": {"4": 3, "5": 90, "6": 153, "7": 6}, "O": {"3": 90, "4": 288}}, "density_in_r2scan_rvv10_g_per_cm3": 7.04, "static_dielectric_constant_in_r2scan": 15.31, "electronic_dielectric_constant_in_r2scan": 4.63, "gap_in_hse06_ev": 2.12, "gap_in_r2scan_ev": 1.12, "cells_found_to_trap_one_hole_stably_with_nothing_added_in_hse06": "6 of 6", "level_of_that_hole_above_valence_edge_in_hse06_ev": {"mean": 0.68, "standard_deviation": 0.09, "sites": 6}, "cells_found_to_trap_one_electron_stably_with_nothing_added_in_hse06": "0 of 6"}, "run_times": ["a batch of r²SCAN relaxations in our DFT code, 93 runs (105 atoms): 16 to 909 s each on 16 vCPUs (AMD EPYC).", "a batch of r²SCAN single points in our DFT code, 6 runs (105 atoms): 11 to 14 s each on 16 vCPUs (AMD EPYC).", "a batch of HSE06 relaxations in our DFT code, 33 runs (105 atoms): 110 to 3,608 s each on 16 vCPUs (AMD EPYC).", "a batch of HSE06 single points in our DFT code, 7 runs (105 atoms): 35 to 101 s each on 16 vCPUs (AMD EPYC)."]}